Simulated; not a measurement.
{"formula": "C2H7N3O3", "space_group": "Pna2_1", "property": "spin–orbit splittings at the band edges", "method": {"name": "r²SCAN with spin–orbit coupling", "program": "dft", "known_error": "In our tests on 11 semiconductors with no atom heavier than tellurium, r²SCAN's split-off energies were typically 5% under the measured ones (in Carrier and Wei, arXiv:cond-mat/0403409), while its gaps are usually too narrow, and its spin splittings have had only one test against measurement (Sakano et al., arXiv:1205.3005)."}, "notes": ["The bands, and so the gap, were made self-consistent with spin–orbit coupling, with no atom moved.", "Coordinates of k are in the reciprocal axes of the conventional cell.", "The remaining notes are on the crystal's structure and ground state.", "In a crystal of molecules, the gap in r²SCAN+rVV10 was typically 35 to 45% narrower than by G₀W₀ in our tests."], "values": {"r²SCAN_gap_without_the_coupling_eV": 3.08, "r²SCAN_gap_with_the_coupling_eV": 3.08, "valence_top_at": "Γ", "conduction_bottom_at": "near k = (0.5, 0.5, 0.33)", "valence_spin_splitting_meV": 0, "valence_spin_splitting_coefficient_α_eV_Å": "under 0.05", "conduction_spin_splitting_meV": 0}, "structure": {"cell": {"a": 17.615, "b": 3.527, "c": 7.687}, "sites": [["C", "4a", 0.1058, 0.0465, 0], ["C", "4a", 0.172, 0.9498, 0.8977], ["H", "4a", 0.0363, 0.6229, 0.6165], ["H", "4a", 0.0511, 0.3027, 0.4539], ["H", "4a", 0.057, 0.1541, 0.9313], ["H", "4a", 0.1104, 0.6569, 0.4782], ["H", "4a", 0.1097, 0.3087, 0.6311], ["H", "4a", 0.236, 0.7273, 0.0969], ["H", "4a", 0.2257, 0.1968, 0.3877], ["O", "4a", 0.032, 0.0797, 0.2408], ["O", "4a", 0.1495, 0.8756, 0.2692], ["O", "4a", 0.1691, 0.0146, 0.7367], ["N", "4a", 0.0764, 0.4727, 0.5467], ["N", "4a", 0.097, -0.0003, 0.17], ["N", "4a", 0.2331, 0.7919, 0.9689]], "relaxed_in": "r²SCAN+rVV10", "starting_structure": "a measured one from the Crystallography Open Database"}, "ground_state": {"method": "r²SCAN+rVV10", "program": "dft", "energy_above_hull_meV_per_atom": 269, "magnetic_order": "none"}, "notes_on_the_results": {"notes": ["Without the coupling, neither edge is a threefold level that lies clear of the other bands, so no split-off energy is given.", "Spins at the valence edge: the band's two branches lie within 1 meV of each other. Near Γ they have no splitting that is linear in k, or one with a coefficient under 0.05 eV Å.", "Spins at the conduction edge: the band's two branches lie within 1 meV of each other. The edge lies 0.136 Å⁻¹ from the zone-boundary point k = (0.5, 0.5, 0.5), where time reversal makes them meet, and 16 meV lower than the band there. That is more than the splitting, so the edge has been moved by something else, and no linear coefficient describes it.", "The remaining notes are on the crystal's structure and ground state.", "Its volume ends 6% smaller than in the measured structure from which it began. The calculation leaves out thermal and zero-point expansion."]}, "run_times": {"this_property": ["r²SCAN single point (60 atoms, 20 k-points): 21 s on 4 vCPUs (Intel Xeon).", "r²SCAN single point (60 atoms, 96 k-points): 17 s on 16 vCPUs (Intel Xeon).", "r²SCAN single point with band energies, 2 runs (60 atoms, 20 k-points): 18 s (bands at 44 k-points) and 41 s (bands at 12 k-points) on 16 vCPUs.", "r²SCAN+SOC single point with band energies (60 atoms, 20 k-points, with a search for the band edges over many further k-points): 97 s on 16 vCPUs (AMD EPYC).", "Together these used 48 vCPU-minutes."]}}